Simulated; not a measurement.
{"formula": "Y3MgIn4Te8", "space_group": "R-3m", "property": "optical response and colour of a metal", "method": {"name": "r²SCAN+rVV10", "program": "dft", "known_error": "In our tests on 21 metals, its reflectance near 633 nm missed the measured one by 4 percentage points in the median, but by 19 to 28 in copper, TiN and AuAl₂, and in an earlier test by 38 in VN."}, "notes": ["The spectrum is that of independent particles, without local fields or spin–orbit coupling. The free electrons' damping isn't calculated, but taken as 0.1 eV. The transitions between bands are smeared by 0.1 eV, and their lifetimes, which would smooth peaks and dips, are left out.", "A reflectance is a flat surface's at normal incidence, and the colour is that of its mirror reflection in daylight. They and ε are means over polarisations. The film is free-standing and has that mean ε, and the sunlight is AM1.5G. The sphere is far smaller than the wavelength, and a value for a range is a mean over photon energy.", "The lowest plasmon is taken as the first energy at which ε₁ rises through zero with an ε₂ under 2, or under 5 if that zero is sharp. The strongest peak of energy loss can lie far higher. Over 8 eV ε₁ often grazes zero, so the plasmon can be many eV wide, and another zero could have counted. Its energy hasn't been tested against measurement."], "structure": {"cell": {"a": 8.713, "c": 23.254}, "sites": [["Y", "9d", 0.5, 0, 0.5], ["Mg", "3b", 0, 0, 0.5], ["In", "3a", 0, 0, 0], ["In", "9e", 0.5, 0, 0], ["Te", "6c", 0, 0, 0.2433], ["Te", "18h", 0.1642, 0.8358, 0.5746]], "relaxed_in": "r²SCAN+rVV10", "starting_structure": "a calculated one from the Alexandria database"}, "values": {"unscreened_plasma_energy_of_free_electrons_eV": 1.78, "least_unscreened_plasma_energy_over_polarisations_eV": 1.73, "polarisation_of_plasmon_and_onset": "none, as they are those of the mean ε", "lowest_plasmon_eV": 14.58, "interband_onset_eV": null, "reflectance_percent": {"450 nm": 42, "550 nm": 38, "633 nm": 34, "650 nm": 34}, "permittivity_at_633_nm": {"ε1": 14, "ε2": 3.5}, "interband_ε2": {"0.5 eV": 6.2, "0.75 eV": 2.1, "1 eV": 1.9, "1.25 eV": 2.0, "1.5 eV": 3.0, "2 eV": 3.7, "3 eV": 15, "5 eV": 10}, "colour_CIELAB": {"L*": 68, "a*": -1, "b*": -6, "C*": 6}, "sunlight_absorbed_by_an_opaque_piece_percent": 67, "daylight_through_a_10_nm_film_percent": 43, "width_of_hyperbolic_range_eV": 0.0, "absorption_of_a_small_sphere_in_water_um2_per_um3": {"400 to 700 nm": 4.7, "700 to 1350 nm": 1.8}, "mean_interband_ε2_from_800_to_2500_nm": 2.5}, "ground_state": {"method": "r²SCAN+rVV10", "program": "dft", "energy_above_hull_meV_per_atom": 53, "magnetic_order": "none"}, "notes_on_the_results": {"notes": ["The free electrons' plasma energy is 1.78 eV (1.7 across c and 1.9 along c). The mean ε₁ first rises through zero at 0.58 eV, but with an ε₂ of 5.8 that is too damped to count as a plasmon. The lowest zero that is sharp, or has little loss, is the plasmon at 14.58 eV.", "Up to 8 eV, the mean ε₂ of the transitions between bands has a local peak of 20 at 3.2 eV. It is already over 1 at 0.3 eV, the lowest energy that is looked at, so no onset is given. A clear window, in which it stays under 1 just above the plasmon, is looked for only where the plasmon lies under 5 eV.", "At 633 nm, depending on the polarisation, it reflects 33% across c and 38% along c, a contrast of 5 points.", "Between 0.5 and 5 eV, a small sphere of it in water absorbs with its most prominent peak at 0.58 eV, where its cross-section for each volume is 7.3 μm² per μm³ and ε is −0.91 + 6.4i for the polarisation that absorbs most. By 5 eV that cross-section has risen further, to 51. The sphere's plasmon needs ε₁ near −3.5 and a small ε₂.", "From 3.92 eV to 4.26 eV, ε₁ is negative for one polarisation and positive for another, and that is the widest of several such stretches. But to count as hyperbolic it has to be larger in size than ε₂ in both, and no such range is 0.05 eV wide. Within that stretch it comes nearest at 4.04 eV, where ε is 1.5 + 15i across c and −2.1 + 20i along c."]}, "run_times": {"this_property": ["r²SCAN+rVV10 single point with independent-particle optics (16 atoms, 5×5×5 k-mesh, 263 bands, k·p interpolation between the k-points): 55 s on 16 vCPUs (Intel Xeon)."]}}